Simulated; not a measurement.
{"material": "amorphous Sb₂₇Ge₅Se₆₈", "nominal_atomic_percent": {"Ge": 5.0, "Sb": 27.0, "Se": 68.0}, "how_its_cells_were_made": "A learned potential (a NEP) cooled 6 melts of about 100 atoms (starting temperature 1200 K) at 0.7 K/ps, under 0.3 GPa, and another, PET-MAD, annealed them. VASP, in r²SCAN+rVV10 without spin, then relaxed each glass's atoms and volume at 0 K. The melts were cooled under a load, which was chosen to bring six trial glasses near their measured densities. So fast a quench leaves more disorder than a real glass has, and the composition may really crystallise or unmix.", "cells": 6, "density": {"method": "The volume that VASP's r²SCAN+rVV10 gave after the learned potential's quench.", "known_error": "It was about 4% under the measured density in 32 chalcogenide glasses and films.", "g_per_cm3": 4.95}, "thermal_conductivity": {"method": "Calculated by the harmonic theory of Allen and Feldman, in r²SCAN+rVV10 without spin, by our plane-wave PAW DFT code. That relaxed each cell's atoms again at its volume, to 0.003 eV/Å, and found its force constants by perturbation theory, at 300 eV and Γ. They were interpolated to 4×4×4 wavevectors, with the long-ranged forces of the Born charges. Those forces are left out in cells 1, 2, 4, 5 and 6, where the filled and empty levels at that k-point, which may be a defect's, lie within 0.5 eV, and the levels there are smeared by 0.05 eV. A mode's diffusivity sums its couplings to the others by the heat flux, and we gave that sum's delta function a Gaussian's standard deviation of 0.32 to 0.36 meV, which is four spacings of the lower half of the modes. The modes have Bose–Einstein statistics, and the structure is frozen at every temperature. Anharmonicity, the long free paths of sound waves, any electrons' heat and a film's interfaces are left out.", "known_error": "It usually reads low, and it failed its check on changes. For about 35 chalcogenide glasses and films at room temperature, it gave a median of about 0.75 of the measured value, and 0.6 to 1.15 for eight in ten. Most bulk selenides read about 0.7, as did Ge₂Sb₂Te₅, the best-measured film, while one laboratory's films and two Te-rich glasses mostly read high. It followed the changes among bulk Ge–Ga–Se glasses, but among like tellurides it did worse than assuming none. Other temperatures are unchecked, and many such glasses soften or crystallise below 600 K.", "numerical_tests": "In tests on about ten chalcogenide cells, another k-point moved the value at 300 K by up to 4%, and the recommended 500 eV by about 1% at most. Leaving out the Born charges' forces lowered it by 2 to 6%. VASP's force constants, with our own sum, gave 7% more in one cell. Twice the atoms moved GeSe₂'s by −1 ± 3%.", "cautions": ["Some of these results are doubtful; see the notes after them."], "at_300_k_w_per_m_k": 0.155, "its_standard_error_over_the_cells": 0.003, "by_cell_at_300_k_w_per_m_k": {"1": 0.17, "2": 0.156, "3": 0.148, "4": 0.152, "5": 0.155, "6": 0.146}, "thermal_diffusivity_at_300_k_mm2_per_s": 0.117, "by_temperature_w_per_m_k": {"100 K": 0.141, "150 K": 0.149, "200 K": 0.152, "250 K": 0.154, "300 K": 0.155, "400 K": 0.156, "500 K": 0.156, "600 K": 0.156}, "notes_on_the_results": {"cautions": ["In cells 1 and 5, some interpolated modes away from Γ are imaginary, and are left out."]}}, "minimum_thermal_conductivity": {"method": "Cahill and Pohl's formula, for comparison, with the speeds of sound from Voigt's averages of VASP's r²SCAN+rVV10 elastic constants. For those a learned potential proposed how the ions follow a strain.", "known_error": "It reads high. For about 35 chalcogenides, the value at 300 K was a median 1.3 times the measured one, and 1.1 to 2.1 for eight in ten. Such cells' Young's moduli average about 14% under the measured ones, so the speeds are probably a little low.", "longitudinal_and_transverse_speeds_km_per_s": [2.25, 1.23], "at_300_k_w_per_m_k": 0.27, "at_high_temperature_w_per_m_k": 0.27}, "thermodynamics": {"method": "Our harmonic sums over the same r²SCAN+rVV10 modes of our DFT code, at constant volume.", "known_error": "They weren't checked against measurements. They leave out anharmonicity, expansion, the glass transition and the configurational entropy.", "heat_capacity_j_per_g_k": {"100 K": 0.207, "150 K": 0.239, "200 K": 0.254, "250 K": 0.261, "300 K": 0.266, "400 K": 0.27, "500 K": 0.272, "600 K": 0.274}, "vibrational_entropy_at_300_k_j_per_k_and_mole_of_atoms": 44.1, "zero_point_energy_mev_per_atom": 23.1}, "vibrations": {"method": "Our sums over the same harmonic r²SCAN+rVV10 modes and Allen–Feldman diffusivities of our DFT code, with the cells pooled. A participation ratio is 1 where all atoms share a mode's energy equally.", "known_error": "They weren't checked against measurements. In four cells of various glasses, VASP's wavenumbers agreed within about 5 cm⁻¹ (root mean square). So small a cell describes the lowest band poorly, and overstates a localised mode's participation ratio.", "columns": ["per cent of the modes", "their mean diffusivity in mm²/s", "per cent of the conductivity at 300 K", "their mean participation ratio at Γ", "per cent of the infrared intensity at Γ, by the Born charges of cell 3"], "by_wavenumber_per_cm": {"0 to 20": [2.8, 0.462, 11.4, 0.42, 0.7], "20 to 40": [9.6, 0.279, 23.8, 0.49, 2.6], "40 to 60": [12.3, 0.196, 21.2, 0.48, 4.0], "60 to 80": [12.4, 0.144, 15.7, 0.45, 6.7], "80 to 100": [11.0, 0.108, 10.4, 0.41, 8.0], "100 to 120": [8.1, 0.073, 5.1, 0.31, 8.7], "120 to 140": [5.1, 0.046, 2.0, 0.19, 4.9], "140 to 160": [3.7, 0.039, 1.2, 0.12, 10.4], "160 to 180": [5.4, 0.047, 2.1, 0.17, 17.7], "180 to 200": [8.7, 0.051, 3.7, 0.23, 14.5], "200 to 220": [8.7, 0.037, 2.6, 0.2, 7.6], "220 to 240": [3.7, 0.015, 0.4, 0.1, 3.6], "240 to 260": [2.7, 0.005, 0.1, 0.05, 3.4], "260 to 280": [3.1, 0.005, 0.1, 0.04, 3.7], "280 to 300": [2.1, 0.004, 0.1, 0.04, 3.1], "300 to 320": [0.5, 0.001, 0.0, 0.03, 0.3]}}, "run_times": ["r²SCAN+rVV10 relaxation, perturbation theory and Allen–Feldman sums in our DFT code, 5 runs (97 to 103 atoms): 883 to 1,716 s each on 16 vCPUs (AMD EPYC, Intel Xeon).", "r²SCAN+rVV10 relaxation, perturbation theory with a field and Allen–Feldman sums in our DFT code (97 atoms): 987 s on 16 vCPUs (AMD EPYC)."]}